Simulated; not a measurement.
{"formula": "Ce3OsI3", "space_group": "P2_1/m", "property": "a calculation that gave no result", "of": {"calculation": "a calculation of field gradients", "settings": {"element": "Os", "spin_orbit": false}}, "method": {"name": "a calculation of field gradients, for the crystal as relaxed in r²SCAN+rVV10", "program": "dft"}, "notes": ["The remaining notes are on the crystal's structure and ground state.", "r²SCAN leaves the 4f electron of trivalent Ce at the Fermi level, which can make an insulator a metal. A partly filled 4f shell has several states in r²SCAN, and a calculation can end in one that is up to 0.1 eV per atom above the lowest.", "The ground state's band edges weren't searched for again with spin–orbit coupling, so its gap with that may be too wide. The ground state's two gaps alone don't show whether spin–orbit coupling has inverted the bands.", "Beside the open 4f shell of trivalent Ce, Eu or Yb, the gap in r²SCAN+rVV10 usually opens at the 4f levels, and was 4 to 8 times too narrow in our tests on five oxides.", "r²SCAN+rVV10 can choose the wrong magnetic order, or give one to a crystal that really has none."], "caution": "The crystal's structure or ground state is in some doubt; see the notes after the results.", "structure": {"cell": {"a": 9.199, "b": 4.311, "c": 12.33, "beta": 93.32}, "sites": [["Ce", "2e", 0.0959, 0.25, 0.394], ["Ce", "2e", 0.118, 0.25, 0.8355], ["Ce", "2e", 0.6845, 0.25, 0.3782], ["Os", "2e", 0.1128, 0.25, 0.6244], ["I", "2e", 0.1413, 0.25, 0.1189], ["I", "2e", 0.6081, 0.25, 0.6382], ["I", "2e", 0.6233, 0.25, 0.117]], "relaxed_in": "r²SCAN+rVV10", "starting_structure": "a guess, made by putting other elements into another crystal's structure, and relaxing or resizing it with learned potentials"}, "ground_state": {"method": "r²SCAN+rVV10", "program": "dft", "energy_above_hull_meV_per_atom": 0, "magnetic_order": "antiferromagnetic"}, "notes_on_the_results": {"notes": ["It was stopped before it finished.", "The remaining notes are on the crystal's structure and ground state.", "Learned potentials relaxed some other structures of this formula and put them higher, and DFT didn't calculate them, so one may still be lower.", "In its magnetic order, a distortion strains the crystal by up to 0.5% and shifts atoms by up to 0.04 Å, which is averaged out in the structure that is given."]}, "run_times": {"this_calculation": ["r²SCAN+rVV10 single point with electric field gradients, with its SCF unconverged, 2 runs (28 atoms, 96 k-points, spin-polarised, 800 eV cutoff): 47 to 69 min each on 32 vCPUs (Intel Xeon).", "r²SCAN+rVV10 single point with electric field gradients, out of memory (28 atoms, 96 k-points, spin-polarised, 800 eV cutoff): 3 s on 32 vCPUs (Intel Xeon).", "Together these used 62 vCPU-hours."]}}